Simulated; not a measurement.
{"formula": "Ta2V3Si", "space_group": "R-3m", "property": "plasma frequency and Fermi velocity", "method": {"name": "r²SCAN", "program": "The DFT code and BoltzTraP2 26.3.1", "known_error": "In our tests on 28 metals, its plasma frequencies missed the measured ones by 13% in the median and were mostly too high, most of all in the magnets Fe and FeSn, at 1.7 and 2.6 times the measured."}, "notes": ["BoltzTraP2 interpolated the bands from 670 irreducible k-points. The sums over the Fermi surface are at 300 K, without spin–orbit coupling. The plasma frequency is Drude's, unscreened. All electrons are taken to have one mean free path λ, which isn't calculated. Correlations that make electrons heavier are left out."], "caution": "The crystal's structure or ground state is in some doubt; see the notes after the results.", "values": {"plasma_frequency_eV": 3.32, "rms_fermi_velocity_1e5_m_per_s": 2.68, "resistivity_times_mean_free_path_1e-16_ohm_m2": 12.8, "lowest_plasma_frequency_eV": 3.28, "highest_plasma_frequency_eV": 3.39, "resistivity_times_mean_free_path_along_best_axis_1e-16_ohm_m2": 12.7, "resistivity_times_mean_free_path_along_worst_axis_1e-16_ohm_m2": 13.0}, "structure": {"cell": {"a": 4.921, "c": 12.545}, "sites": [["Ta", "6c", 0, 0, 0.3743], ["V", "9d", 0.5, 0, 0.5], ["Si", "3a", 0, 0, 0]], "relaxed_in": "r²SCAN", "starting_structure": "a calculated one from the Alexandria database"}, "ground_state": {"method": "r²SCAN", "program": "dft", "energy_above_hull_meV_per_atom": 43, "magnetic_order": "none"}, "notes_on_the_results": {"notes": ["The plasma frequency is 3.28 eV in the ab plane and 3.39 along c, with a root mean square of 3.32. On their own k-mesh, these sums have 0.86 states per eV and atom at the Fermi level.", "The resistivity times λ is 12.7 × 10⁻¹⁶ Ω m² in the ab plane and 13.0 along c, with a harmonic mean of 12.8.", "The remaining notes are on the crystal's structure and ground state.", "Another structure of this formula, one from the Materials Project in space group P6_3/mmc, lies 7 meV per atom below the crystal."]}, "run_times": {"this_property": ["r²SCAN single point with band energies, 4 runs (6 atoms, 8×8×8 k-mesh): from 12 s (bands at 111 k-points) to 28 s (bands at 320 k-points) on 4 vCPUs, summing to 85 s.", "r²SCAN single point with band energies (6 atoms, 8×8×8 k-mesh, bands at 670 k-points): 10 s on 16 vCPUs (Intel Xeon).", "BoltzTraP2, band interpolation and Boltzmann transport, 3 runs (6 atoms, 5 bands): from 4 s (111 irreducible k-points) to 7 s (670 irreducible k-points) on 4 vCPUs (AMD EPYC), summing to 16 s.", "Together these used 9.4 vCPU-minutes."]}}